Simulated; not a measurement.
{"formula": "Sc2SiSb", "space_group": "Cmcm", "property": "electric field gradients and quadrupole couplings", "method": {"name": "r²SCAN", "program": "dft", "known_error": "In our tests on 74 crystals, 83 quadrupole couplings of various elements lay typically 10% from the measured ones, and within 25% four times in five, though small ones can be far off."}, "notes": ["The gradients are for atoms at rest. Vzz is the tensor's principal value of largest size. A coupling is the size of eQVzz/h, for the isotope's tabulated quadrupole moment Q (Stone, IAEA, INDC(NDS)-0833, 2021). A site's number counts its element's sites in the structure's order.", "Spin–orbit coupling is left out, which can move the gradients at and beside Sb. In our tests it moved some heavy elements' by next to nothing, and Bi's in Bi₂Se₃ by over half."], "caution": "Some of these results are doubtful; see the notes after them.", "values": {"sites": {"Sc1": {"Vzz_1e21_V_per_m2": -1.58, "asymmetry": 0.2, "isotope": "45Sc", "quadrupole_coupling_size_MHz": 8.41, "highest_NQR_line_MHz": 1.79}, "Sc2": {"Vzz_1e21_V_per_m2": 1.75, "asymmetry": 0.07, "isotope": "45Sc", "quadrupole_coupling_size_MHz": 9.28, "highest_NQR_line_MHz": 1.99}, "Si": {"Vzz_1e21_V_per_m2": -2.69, "asymmetry": 0.6}, "Sb": {"Vzz_1e21_V_per_m2": 3.51, "asymmetry": 0.57, "Vzz_axis": "along c", "isotope": "121Sb", "quadrupole_coupling_size_MHz": 46.1, "highest_NQR_line_MHz": 13.1}}}, "structure": {"cell": {"a": 4.164, "b": 21.63, "c": 3.854}, "sites": [["Sc", "4c", 0, 0.0588, 0.25], ["Sc", "4c", 0, 0.3274, 0.25], ["Si", "4c", 0, 0.4619, 0.25], ["Sb", "4c", 0, 0.1894, 0.25]], "relaxed_in": "r²SCAN", "starting_structure": "a guess, made by putting other elements into a known structure and scaling its cell"}, "ground_state": {"method": "r²SCAN", "program": "dft", "energy_above_hull_meV_per_atom": 96, "magnetic_order": "none"}, "notes_on_the_results": {"notes": ["By Löwdin's projections, Sb's p orbital along the axis of Vzz holds 1.31 electrons, and the two across it 1.35 each on average. These counts move charge from anions to cations, so they compare only between sites with like neighbours, and to about 0.03 electron. In our tests an imbalance of under 0.2 electron followed the gradient poorly.", "At Sc1, Sc2 and Si, a coarser mesh of k-points may change the gradient by up to a quarter, or by 0.04 × 10²¹ V/m² where it is small."]}, "run_times": {"this_property": ["r²SCAN single point with electric field gradients, 2 runs (8 atoms): 10 s (1,080 k-points) and 18 s (2,340 k-points) on 16 vCPUs (AMD EPYC).", "r²SCAN single point (8 atoms, 528 k-points): 21 s on 4 vCPUs (AMD EPYC).", "Together these used 8.9 vCPU-minutes."]}}